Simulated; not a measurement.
{"formula": "ScMgCo", "space_group": "I4mm", "property": "optical response and colour of a metal", "method": {"name": "r²SCAN", "program": "dft", "known_error": "In our tests on 21 metals, its reflectance near 633 nm missed the measured one by 4 percentage points in the median, but by 19 to 28 in copper, TiN and AuAl₂, and in an earlier test by 38 in VN."}, "notes": ["The spectrum is that of independent particles, without local fields or spin–orbit coupling. The free electrons' damping isn't calculated, but taken as 0.1 eV. The transitions between bands are smeared by 0.1 eV, and their lifetimes, which would smooth peaks and dips, are left out.", "A reflectance is a flat surface's at normal incidence, and the colour is that of its mirror reflection in daylight. They and ε are means over polarisations. The film is free-standing and has that mean ε, and the sunlight is AM1.5G. The sphere is far smaller than the wavelength, and a value for a range is a mean over photon energy. The dip is the lowest clear local minimum from 390 to 750 nm, and its place is only rough.", "These are the figures of the magnetic order that is given, and can change much with that order. The plasma energy and colour can be far off if the moments are false.", "The lowest plasmon is taken as the first energy at which ε₁ rises through zero with an ε₂ under 2, or under 5 if that zero is sharp. The strongest peak of energy loss can lie far higher. Over 8 eV ε₁ often grazes zero, so the plasmon can be many eV wide, and another zero could have counted. Its energy hasn't been tested against measurement.", "The remaining notes are on the crystal's structure and ground state.", "r²SCAN puts the magnetic metals Cr, Fe and Co too low in energy beside many of their compounds, so one that has been made can seem unstable, most of all where that element is among its competing phases.", "r²SCAN can give a metal moments that are too large, or that the real one lacks, and can choose the wrong order."], "values": {"unscreened_plasma_energy_of_free_electrons_eV": 3.63, "least_unscreened_plasma_energy_over_polarisations_eV": 3.39, "polarisation_of_plasmon_and_onset": "none, as they are those of the mean ε", "lowest_plasmon_eV": 12.66, "interband_onset_eV": null, "reflectance_percent": {"450 nm": 46, "550 nm": 52, "633 nm": 50, "650 nm": 49}, "permittivity_at_633_nm": {"ε1": 1.8, "ε2": 19}, "dip_in_reflectance": {"wavelength_nm": 470, "reflectance_percent": 44}, "interband_ε2": {"0.5 eV": 27, "0.75 eV": 37, "1 eV": 29, "1.25 eV": 25, "1.5 eV": 19, "2 eV": 19, "3 eV": 14, "5 eV": 6.0}, "colour_CIELAB": {"L*": 77, "a*": 0, "b*": 5, "C*": 5}, "sunlight_absorbed_by_an_opaque_piece_percent": 46, "daylight_through_a_10_nm_film_percent": 29, "width_of_hyperbolic_range_eV": 0.0, "absorption_of_a_small_sphere_in_water_um2_per_um3": {"400 to 700 nm": 17, "700 to 1350 nm": 6.7}, "mean_interband_ε2_from_800_to_2500_nm": 28}, "structure": {"cell": {"a": 3.154, "c": 10.857}, "sites": [["Sc", "2a", 0, 0, 0], ["Mg", "2a", 0, 0, 0.2746], ["Co", "2a", 0, 0, 0.6301]], "relaxed_in": "r²SCAN", "starting_structure": "a calculated one from the Alexandria database"}, "ground_state": {"method": "r²SCAN", "program": "dft", "energy_above_hull_meV_per_atom": 115, "magnetic_order": "ferromagnetic"}, "notes_on_the_results": {"notes": ["The free electrons' plasma energy is 3.63 eV (3.8 across c and 3.4 along c). The mean ε₁ first rises through zero at 0.61 eV, but with an ε₂ of 36 that is too damped to count as a plasmon. The lowest zero that is sharp, or has little loss, is the plasmon at 12.66 eV.", "Up to 8 eV, the mean ε₂ of the transitions between bands has local peaks of 37 at 0.8 eV and 5.5 at 6.1 eV. It is already over 1 at 0.3 eV, the lowest energy that is looked at, so no onset is given. A clear window, in which it stays under 1 just above the plasmon, is looked for only where the plasmon lies under 5 eV.", "At 633 nm, by axis, ε is 4.2 + 15i across c and −2.8 + 27i along c. Depending on the polarisation, it reflects 45% across c and 60% along c, a contrast of 16 points by the unrounded values.", "Between 0.5 and 5 eV, a small sphere of it in water absorbs with its most prominent peak at 3.59 eV, where its cross-section for each volume is 39 μm² per μm³ and ε is −0.58 + 6.8i for the polarisation that absorbs most. By 5 eV that cross-section has risen further, to 84. The sphere's plasmon needs ε₁ near −3.5 and a small ε₂.", "From 1.92 eV to 2.61 eV, ε₁ is negative for one polarisation and positive for another, and that is the widest of several such stretches. But to count as hyperbolic it has to be larger in size than ε₂ in both, and no such range is 0.05 eV wide. Within that stretch it comes nearest at 2.02 eV, where ε is 4.0 + 16i across c and −6.3 + 25i along c."]}, "run_times": {"this_property": ["r²SCAN single point with independent-particle optics (3 atoms, 4,096 k-points, 47 bands, k·p interpolation between the k-points, spin-polarised): 4.0 min on 4 vCPUs (Intel Xeon)."]}}